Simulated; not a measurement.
{"film": "amorphous HfO₂", "guest": "Sn", "charge": "+2", "method": "Plane-wave PAW DFT in our DFT code, at Γ, in fixed periodic cells with one added atom of the guest. Many starts were proposed by a learned potential, and r²SCAN found every structure here, with a cutoff of 330 eV, coarse grids and a held total spin. Energies are single points at those structures, with a free spin and the program's search for lower electronic states, in r²SCAN, r²SCAN+rVV10 and PBEsol at 570 eV, and in HSE06 and DD-PBE0 at 510 eV. (The cutoffs are smooth, and the program's warnings quote their upper ends, 10% higher.) Another method may prefer another site, spin or path than r²SCAN's. DD-PBE0 is PBE0 with 1/ε∞ of exact exchange, here 0.23. A full shell with a wide gap was tested for a magnetic state only in r²SCAN. There is no spin–orbit coupling, and no thermal or zero-point term. A cell's highest filled and lowest empty Kohn–Sham levels are given where they lie at the guest, shifted for its images, which can put them outside the gap.", "cells": "The film is modelled by 6 periodic cells, with no surface, which were chosen from 12 for a low energy and a wide gap. First the learned potential PET-MAD-S 1.6 quenched them from the melt at a median rate of about 70 K/ps, with springs to keep hot anions from pairing. r²SCAN, in an earlier build of our DFT code, then aged each by keeping whichever of over 100 local disturbances lowered it, and r²SCAN+rVV10 relaxed it to zero stress. This record uses 4 of them.", "check_against_measurements": "This film and charge haven't been checked. In the method's main check, which it missed, singly charged ions' barriers in SiO₂ and As₂Se₃ were about a quarter too low. Six looser comparisons were from 56% too low to 31% too high, and four disputed or doubtful measurements were missed by factors of 2 to 9.", "known_errors": "Cells' barriers scatter by a median 21% of their mean. A missed chain leaves a barrier too high, and a missed site too low. Searched twice as hard from another seed, 11 barriers under 2.8 eV moved by a mean of 7% (37% at worst). Higher ones are usually too high: 11 moved by a mean of 12% (39% at worst), mostly downwards. The RPA, at r²SCAN's structures, differed from 113 full shells' barriers by a mean of 4%, and VASP's r²SCAN from 14 barriers by 1%. In cells four times as large, 9 barriers at charge +1 moved by a mean of 1.4%, and 3 other saddles weren't found again. Real films have rarer and deeper traps, and other defects, than a few small cells do.", "film_alone": {"atoms_in_a_cell": {"Hf": 36, "O": 72}, "density_g_per_cm3": 9.71, "r²SCAN_permittivity_at_Γ_as_a_median_of_three_cells": {"static": 19.0, "optical": 4.43}, "gap_at_Γ_eV": {"r²SCAN": 4.46, "r²SCAN+rVV10": 4.43, "PBEsol": 3.91, "HSE06": 5.57, "DD-PBE0": 6.14}}, "definitions": "A cell's barrier is the highest top on the lowest chain of hops found that takes the guest from its lowest site to a site at least 10 Å away, and counts from the lowest site. The search, in r²SCAN, pulled the guest from the low sites in many directions, ran elastic bands between some of them, converged the saddles that mattered, and relaxed to both sides of each. The other methods were run only at the first site and r²SCAN's one or two highest tops, so they can miss their own highest. It's that atom's own barrier, with no field and no other defect. The charge is the whole cell's, and the barrier has no correction for its images. The film's strain energy is that of its atoms as they stand, with the guest taken away, over the untouched film. Its lasting change compares the last site with the first, each emptied and relaxed. Two of the film's atoms count as bonded up to 0.33 Å over their covalent radii's sum, unless both are Si, Ge, B or P and they share two or more N, O or C neighbours. A bond is listed as broken or made only if their distance also changes by over 0.5 Å, and a metal's contacts with metals, Si or Ge aren't listed.", "this_charge's_mean_energy_over_the_stablest_at_mid-gap_eV": {"r²SCAN": 0.0, "HSE06": 0.0}, "methods_spread_percent_of_r²SCAN's": 12, "methods_agree_on_the_cells'_order": true, "by_cell": {"cell 1": {"search": "4 paths that a learned potential proposed, 390 pulls and 16 bands met 137 sites and 44 converged saddles, in 15,877 force calls, of which the last 5,063 gained little or nothing.", "r²SCAN": {"lowest_site": {"film's_bonds_changed": {"broken": {"Hf–O": 7}, "made": {"Hf–O": 5}}, "neighbours_Å": "O 2.02, O 2.24, O 2.29, Hf 2.99", "guest's_Bader_charge_e": 1.41, "cell's_moment_μB": 0, "highest_filled_level": {"over_the_film's_valence_edge_eV": 0.07, "share_on_the_guest": 0.32}, "film's_strain_energy_eV": 3.22, "atoms_within_3.6_Å_of_the_guest_xyz": "O 1.51 -0.97 0.91; O 0.91 -0.63 -1.95; O -1.07 -1.76 1.01; O 1.23 1.88 1.45; O 0.46 2.25 -1.80; Hf -1.59 2.17 -1.30; O -1.33 -2.06 -1.75; O -2.86 1.02 -0.31; Hf 0.55 -1.78 2.51; O -0.81 3.05 0.40; O 3.17 0.39 -0.38; O -1.93 0.17 -2.66; Hf 2.64 -1.59 -1.17; O -1.78 1.38 2.58; O 0.99 -3.24 -0.82; Hf -3.09 -1.05 -1.21; Hf -0.93 -3.43 -0.27; Hf 1.75 1.07 -2.93"}, "highest_top": {"distance_from_the_lowest_site_Å": 7.4, "film's_bonds_changed_since_then": {"broken": {"Hf–O": 10}, "made": {"Hf–O": 14}}, "neighbours_Å": "O 2.05, O 2.06, O 2.18, O 2.48, O 2.54, Hf 2.76", "guest's_Bader_charge_e": 1.37, "cell's_moment_μB": 0, "highest_filled_level": {"over_the_film's_valence_edge_eV": 0.33, "share_on_the_guest": 0.26}, "lowest_empty_level": {"over_the_film's_valence_edge_eV": 3.13, "share_on_the_guest": 0.26}, "film's_strain_energy_eV": 5.84, "atoms_within_3.6_Å_of_the_guest_xyz": "O -0.63 -1.55 1.19; O 0.01 -1.21 -1.66; O 2.06 -0.71 -0.13; O 0.57 1.50 -1.89; O -1.93 1.05 1.29; Hf -0.33 2.11 1.74; Hf 1.89 -0.05 -2.20; Hf -0.12 -2.92 -0.15; O -2.44 -1.49 -0.77; O 0.90 2.92 0.25; Hf -3.03 0.46 -0.36; Hf 2.82 0.92 0.89; O -2.05 0.75 -2.30; O 1.77 1.71 2.45; O 3.05 1.36 -1.12"}, "hops": [{"top_eV": 0.83, "neighbours_at_the_top_Å": "O 2.02, O 2.16, O 2.29, O 2.39, Hf 2.95", "next_site_eV": 0.42, "neighbours_there_Å": "O 1.96, O 2.21, O 2.32, O 2.37, Hf 2.83", "guest_moves_Å": 0.5, "film's_largest_move_Å": 1.9, "lesser_sites_passed": 1}, {"top_eV": 3.76, "neighbours_at_the_top_Å": "O 2.05, O 2.08, O 2.59, O 2.60, O 2.65, Hf 2.86", "next_site_eV": 1.8, "neighbours_there_Å": "O 2.03, O 2.17, O 2.18, O 2.52", "guest_moves_Å": 4.3, "film's_largest_move_Å": 1.7, "lesser_sites_passed": 2}, {"top_eV": 3.01, "neighbours_at_the_top_Å": "O 2.03, O 2.28, O 2.31, O 2.39, O 2.40, O 2.63, Hf 2.76", "next_site_eV": 1.33, "neighbours_there_Å": "O 2.06, O 2.15, O 2.17, O 2.53, O 2.65", "guest_moves_Å": 2.1, "film's_largest_move_Å": 1.5, "lesser_sites_passed": 1}, {"top_eV": 3.89, "neighbours_at_the_top_Å": "O 2.05, O 2.06, O 2.18, O 2.48, O 2.54, Hf 2.76", "next_site_eV": 1.65, "neighbours_there_Å": "O 2.06, O 2.08, O 2.12, O 2.52, O 2.58, Hf 2.83, Hf 2.97", "guest_moves_Å": 3.9, "film's_largest_move_Å": 1.4, "lesser_sites_passed": 1}, {"top_eV": 2.27, "neighbours_at_the_top_Å": "O 1.94, O 2.07, O 2.38, O 2.47, Hf 2.74, Hf 2.93", "next_site_eV": 1.14, "neighbours_there_Å": "O 2.07, O 2.17, O 2.21, O 2.64, O 2.65", "guest_moves_Å": 1.7, "film's_largest_move_Å": 1.6, "lesser_sites_passed": 3}, {"top_eV": 2.63, "top_is": "a site with next to no barrier beside it", "neighbours_at_the_top_Å": "O 2.06, O 2.15, O 2.21, O 2.51, O 2.54, Hf 3.02", "next_site_eV": 2.63, "neighbours_there_Å": "O 2.06, O 2.15, O 2.21, O 2.51, O 2.54, Hf 3.02", "guest_moves_Å": 1.6, "film's_largest_move_Å": 1.1, "lesser_sites_passed": 1}], "film's_bonds_changed_at_the_end": {"broken": {"Hf–O": 5}, "made": {"Hf–O": 7}}, "lasting_change_in_the_film_eV": -0.57}}, "cell 2": {"search": "10 paths that a learned potential proposed, 313 pulls and 16 bands met 134 sites and 56 converged saddles, in 13,385 force calls, of which the last 5,370 gained little or nothing.", "r²SCAN": {"lowest_site": {"film's_bonds_changed": {"broken": {"Hf–O": 25}, "made": {"Hf–O": 28}}, "neighbours_Å": "O 2.05, O 2.11, O 2.19, O 2.47, Hf 3.14", "guest's_Bader_charge_e": 1.38, "cell's_moment_μB": 0, "film's_strain_energy_eV": 2.06, "atoms_within_3.6_Å_of_the_guest_xyz": "O -1.90 0.71 0.31; O -0.39 -0.72 -1.94; O 0.00 1.80 -1.24; O -0.34 -2.45 -0.03; O 1.56 -2.05 1.65; Hf 2.39 -0.17 2.03; Hf 1.99 2.32 -0.81; O 2.05 0.80 -2.33; O 2.51 -1.71 -1.20; Hf -1.97 2.16 -1.58; O -2.28 -1.98 1.40; Hf 1.43 -1.05 -2.85; O 1.23 1.44 2.79; Hf -3.27 -0.85 -0.02; O 3.05 1.40 0.72; Hf -0.43 -2.76 2.12"}, "highest_top": {"distance_from_the_lowest_site_Å": 3.9, "film's_bonds_changed_since_then": {"broken": {"Hf–O": 17}, "made": {"Hf–O": 17}}, "neighbours_Å": "O 2.06, O 2.08, O 2.23, O 2.47, O 2.56, O 2.62, Hf 2.79", "guest's_Bader_charge_e": 1.45, "cell's_moment_μB": 0, "highest_filled_level": {"over_the_film's_valence_edge_eV": 0.48, "share_on_the_guest": 0.31}, "film's_strain_energy_eV": 4.27, "atoms_within_3.6_Å_of_the_guest_xyz": "O -0.35 -1.87 -0.77; O -1.12 0.47 1.69; O 0.94 -1.51 1.35; O -2.46 0.02 -0.28; O 1.31 0.11 -2.20; O -0.82 2.34 -0.83; Hf 1.31 2.03 -1.39; Hf -0.90 -2.41 1.25; Hf -0.87 2.59 1.18; O 0.69 1.90 2.34; Hf 1.36 -1.90 -2.06; O 3.03 1.44 0.02; O 3.07 -1.48 -0.16; O 1.08 3.28 0.30"}, "hops": [{"top_eV": 2.92, "top_is": "the highest point of a pull or a band, as no saddle converged", "neighbours_at_the_top_Å": "O 2.08, O 2.10, O 2.16, O 2.19, O 2.64", "next_site_eV": 0.88, "neighbours_there_Å": "O 2.17, O 2.18, O 2.21, O 2.23, O 2.51, Hf 3.07", "guest_moves_Å": 0.4, "film's_largest_move_Å": 1.6}, {"top_eV": 3.08, "top_is": "the highest point of a pull or a band, as no saddle converged", "neighbours_at_the_top_Å": "O 1.93, O 2.09, O 2.14, Hf 3.02, Hf 3.36", "next_site_eV": 1.07, "neighbours_there_Å": "O 2.12, O 2.15, O 2.47, O 2.50, O 2.51, O 2.57", "guest_moves_Å": 0.4, "film's_largest_move_Å": 2.3, "lesser_sites_passed": 4}, {"top_eV": 1.74, "neighbours_at_the_top_Å": "O 2.06, O 2.09, O 2.25, O 2.41, O 2.54, Hf 3.09", "next_site_eV": 1.08, "neighbours_there_Å": "O 2.05, O 2.08, O 2.18, O 2.59, Hf 3.02", "guest_moves_Å": 2.4, "film's_largest_move_Å": 1.9, "lesser_sites_passed": 3}, {"top_eV": 3.62, "neighbours_at_the_top_Å": "O 2.06, O 2.08, O 2.23, O 2.47, O 2.56, O 2.62, Hf 2.79", "next_site_eV": 1.02, "neighbours_there_Å": "O 2.14, O 2.15, O 2.16, O 2.21, Hf 2.86", "guest_moves_Å": 6.7, "film's_largest_move_Å": 1.9, "lesser_sites_passed": 5}, {"top_eV": 2.5, "neighbours_at_the_top_Å": "O 1.99, O 2.15, O 2.18, O 2.43", "next_site_eV": 1.42, "neighbours_there_Å": "O 2.06, O 2.08, O 2.12, O 2.32", "guest_moves_Å": 1.8, "film's_largest_move_Å": 2.1, "lesser_sites_passed": 2}, {"top_eV": 2.83, "neighbours_at_the_top_Å": "O 2.12, O 2.13, O 2.17, O 2.57, O 2.65, Hf 3.54", "next_site_eV": 2.45, "neighbours_there_Å": "O 2.07, O 2.09, O 2.20, O 2.33, O 2.38", "guest_moves_Å": 1.7, "film's_largest_move_Å": 1.8}], "film's_bonds_changed_at_the_end": {"broken": {"Hf–O": 19}, "made": {"Hf–O": 22}}, "lasting_change_in_the_film_eV": -0.06}}, "cell 3": {"search": "8 paths that a learned potential proposed, 246 pulls and 11 bands met 103 sites and 39 converged saddles, in 12,551 force calls, of which the last 4,927 gained little or nothing.", "r²SCAN": {"lowest_site": {"film's_bonds_changed": "none", "neighbours_Å": "O 2.17, O 2.18, O 2.26", "guest's_Bader_charge_e": 1.43, "cell's_moment_μB": 0, "highest_filled_level": {"over_the_film's_valence_edge_eV": 0.29, "share_on_the_guest": 0.35}, "film's_strain_energy_eV": 1.95, "atoms_within_3.6_Å_of_the_guest_xyz": "O 0.86 -1.92 0.51; O -1.56 -0.92 1.22; O -1.56 -0.47 -1.57; O 0.78 0.93 -2.36; O -1.20 1.48 2.20; O 1.34 0.99 2.50; O 0.66 3.11 0.45; Hf 1.09 2.69 -1.59; Hf 0.15 -2.03 2.63; O 2.70 1.91 -0.49; Hf -2.98 -1.61 -0.11; Hf -2.55 1.51 -1.69; O -1.71 -2.92 -1.05; O -0.99 2.84 -1.97"}, "highest_top": {"distance_from_the_lowest_site_Å": 3.1, "film's_bonds_changed_since_then": {"broken": {"Hf–O": 3}, "made": {"Hf–O": 5}}, "neighbours_Å": "O 1.97, O 2.00, O 2.42, O 2.57, Hf 2.67", "guest's_Bader_charge_e": 1.45, "cell's_moment_μB": 0, "highest_filled_level": {"over_the_film's_valence_edge_eV": 0.58, "share_on_the_guest": 0.29}, "film's_strain_energy_eV": 6.73, "atoms_within_3.6_Å_of_the_guest_xyz": "O -1.24 -0.81 1.30; O 1.41 -1.42 -0.02; O -0.64 -1.32 -1.93; O -1.63 1.98 0.07; Hf -0.39 2.09 -1.61; O 1.31 0.04 2.40; O 1.43 1.08 -2.20; Hf 0.55 -1.92 2.34; Hf 0.50 -2.84 -1.27; Hf -2.43 0.87 1.84; Hf 2.82 -0.29 -1.45; O 3.30 0.25 0.46; O 1.15 3.16 -0.66; O 0.03 -3.29 0.94; O -1.61 1.06 -2.86"}, "hops": [{"top_eV": 4.49, "neighbours_at_the_top_Å": "O 1.97, O 2.00, O 2.42, O 2.57, Hf 2.67", "next_site_eV": 1.39, "neighbours_there_Å": "O 2.10, O 2.13, O 2.22, O 2.46, O 2.53", "guest_moves_Å": 5.6, "film's_largest_move_Å": 1.4, "lesser_sites_passed": 5}, {"top_eV": 4.31, "neighbours_at_the_top_Å": "O 1.97, O 2.16, O 2.27, O 2.63, Hf 2.77", "next_site_eV": 3.33, "neighbours_there_Å": "O 2.00, O 2.02, O 2.10, Hf 2.72", "guest_moves_Å": 4.3, "film's_largest_move_Å": 1.1, "lesser_sites_passed": 2}, {"top_eV": 3.48, "neighbours_at_the_top_Å": "O 2.00, O 2.03, O 2.50, Hf 2.89", "next_site_eV": 2.6, "neighbours_there_Å": "O 2.04, O 2.06, O 2.12, Hf 2.87", "guest_moves_Å": 1.4, "film's_largest_move_Å": 0.9}, {"top_eV": 3.27, "neighbours_at_the_top_Å": "O 2.06, O 2.23, O 2.32, O 2.46, O 2.61, Hf 2.89", "next_site_eV": 0.29, "neighbours_there_Å": "O 2.17, O 2.19, O 2.39", "guest_moves_Å": 5.4, "film's_largest_move_Å": 1.1, "lesser_sites_passed": 3}], "film's_bonds_changed_at_the_end": {"broken": {"Hf–O": 2}, "made": {"Hf–O": 1}}, "lasting_change_in_the_film_eV": -0.08}}, "cell 4": {"search": "8 paths that a learned potential proposed, 297 pulls and 18 bands met 199 sites and 50 converged saddles, in 18,549 force calls, of which the last 3,845 gained little or nothing.", "r²SCAN": {"first_site": {"film's_bonds_changed": {"broken": {"Hf–O": 16}, "made": {"Hf–O": 18}}, "neighbours_Å": "O 2.14, O 2.17, O 2.21, O 2.63", "guest's_Bader_charge_e": 1.44, "cell's_moment_μB": 0, "highest_filled_level": {"over_the_film's_valence_edge_eV": 0.44, "share_on_the_guest": 0.36}, "film's_strain_energy_eV": 1.77, "atoms_within_3.6_Å_of_the_guest_xyz": "O -1.73 -1.07 0.64; O 0.10 -0.10 -2.17; O 0.59 -2.12 -0.22; O 2.57 -0.39 -0.35; O 0.38 1.12 2.67; O -0.10 3.10 0.33; Hf -1.25 -3.00 0.22; O 2.24 2.09 -1.28; Hf 0.37 2.85 -1.83; Hf 2.40 0.26 -2.46; Hf 2.58 -2.21 0.68; O -1.67 -2.48 -1.81; Hf 0.08 -2.20 -2.79"}, "highest_top": {"distance_from_the_lowest_site_Å": 9.3, "film's_bonds_changed_since_then": {"broken": {"Hf–O": 17}, "made": {"Hf–O": 12}}, "neighbours_Å": "O 2.29, O 2.35, O 2.36, O 2.40, O 2.54, O 2.61", "guest's_Bader_charge_e": 1.47, "cell's_moment_μB": 0, "highest_filled_level": {"over_the_film's_valence_edge_eV": 0.61, "share_on_the_guest": 0.33}, "film's_strain_energy_eV": 4.58, "atoms_within_3.6_Å_of_the_guest_xyz": "O -1.36 1.03 1.53; O -1.41 1.44 -1.20; O 1.06 2.10 -0.20; O 2.28 -0.69 0.30; O -1.84 -1.75 -0.04; O 1.27 0.60 -2.20; Hf 2.74 0.87 -0.76; O 1.29 1.11 2.47; Hf -2.67 -0.69 1.48; Hf 0.15 2.47 -2.17; Hf -0.50 -3.23 0.71; O -1.30 -2.09 2.41; Hf -2.58 2.34 0.42"}, "hops": [{"top_eV": 0.6, "neighbours_at_the_top_Å": "O 2.04, O 2.10, Hf 3.05", "next_site_eV": 0.25, "neighbours_there_Å": "O 2.09, O 2.11, O 2.13, Hf 2.98", "guest_moves_Å": 1.6, "film's_largest_move_Å": 0.8}, {"top_eV": 1.36, "neighbours_at_the_top_Å": "O 2.05, O 2.26, O 2.43, O 2.53, Hf 3.06", "next_site_eV": 1.09, "neighbours_there_Å": "O 2.03, O 2.26, O 2.56, O 2.59, Hf 3.17", "guest_moves_Å": 0.2, "film's_largest_move_Å": 1.4, "lesser_sites_passed": 3}, {"top_eV": 1.5, "neighbours_at_the_top_Å": "O 2.05, O 2.32, O 2.37", "next_site_eV": 1.04, "neighbours_there_Å": "O 2.05, O 2.19, O 2.44, O 2.48, O 2.48", "guest_moves_Å": 1.5, "film's_largest_move_Å": 1.3, "lesser_sites_passed": 1}, {"top_eV": 3.17, "neighbours_at_the_top_Å": "O 1.96, O 2.09, O 2.15, O 2.63, Hf 2.90", "next_site_eV": 1.53, "neighbours_there_Å": "O 2.04, O 2.19, O 2.23, O 2.31, Hf 3.37", "guest_moves_Å": 2.8, "film's_largest_move_Å": 0.8, "lesser_sites_passed": 1}, {"top_eV": 4.11, "neighbours_at_the_top_Å": "O 2.01, O 2.08, O 2.08, O 2.44, Hf 2.98", "next_site_eV": 3.18, "neighbours_there_Å": "O 2.05, O 2.06, O 2.12, O 2.54, Hf 2.96", "guest_moves_Å": 3.4, "film's_largest_move_Å": 1.4, "lesser_sites_passed": 1}, {"top_eV": 4.42, "neighbours_at_the_top_Å": "O 2.29, O 2.35, O 2.36, O 2.40, O 2.54, O 2.61", "next_site_eV": 1.35, "neighbours_there_Å": "O 2.11, O 2.18, Hf 3.23", "guest_moves_Å": 4.4, "film's_largest_move_Å": 1.1}], "film's_bonds_changed_at_the_end": {"broken": {"Hf–O": 13}, "made": {"Hf–O": 11}}, "lasting_change_in_the_film_eV": 0.25}}}, "doubts": ["Some of these results are doubtful; see the notes after them."], "notes_on_the_results": {"doubts": ["In cell 1 the guest leaves the film damaged, so a lower way probably exists, which may be a collective one."]}, "run_times": ["further relaxations at one charge, in r²SCAN at the searches' cutoff, in our DFT code, 4 runs (109 atoms): 64 to 94 s each on one H100.", "a stretch of the search for hops, in r²SCAN at the searches' cutoff, in our DFT code, 12 runs (109 atoms): 396 to 2,107 s each on one H100.", "searches for saddles and their ends with a learned potential, and not DFT, 10 runs (109 atoms): 311 to 1,047 s each on one shared H100.", "saddles from proposed paths, in r²SCAN at the searches' cutoff, in our DFT code, 5 runs (109 atoms): 128 to 347 s each on one H100.", "bands that could complete a lower chain, in r²SCAN at the searches' cutoff, in our DFT code, 3 runs (109 atoms): 37 to 55 s each on one H100.", "single points in r²SCAN, with the search for lower states, in our DFT code, 17 runs (108 to 109 atoms): 142 to 907 s each on 8 vCPUs (AMD EPYC 9755).", "single points in r²SCAN, then r²SCAN+rVV10, then PBEsol, with the search for lower states, in our DFT code, 10 runs (109 atoms): 166 to 405 s each on 8 vCPUs (AMD EPYC 9755).", "single points in HSE06, then DD-PBE0, with the search for lower states, in our DFT code, 10 runs (109 atoms): 17 to 26 s each on one H100.", "relaxations of the film with the guest taken out, in r²SCAN at the searches' cutoff, in our DFT code, 5 runs (108 atoms): 346 to 781 s each on 4 vCPUs (AMD EPYC 9755)."]}